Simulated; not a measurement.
{"formula": "Cu2ICl", "space_group": "I-42d", "property": "orbital make-up of the electronic states", "method": {"name": "r²SCAN, with Löwdin's projections of the states", "program": "our DFT code", "known_error": "In our tests on 61 crystals, our DFT code and VASP agreed within 0.05 eV on a centre and 1 point on a share nine times in ten, but another choice of orbitals often changes a share by 10 to 60% of itself, and typically moves a centre by 0.1 eV, or by 0.3 for an early metal's d and 0.7 for a metal's p."}, "notes": ["Our DFT code projects the states on free atoms' orbitals, made orthogonal by Löwdin's method, and our own script averages over energy, so counts and shares are approximate.", "A shell's centre is the mean energy of the middle 80% of its filled states, over all its element's atoms, and its marks are the means around their 10% and 90% points. Its count includes its share of the bonds, so a formally empty shell has one too.", "Energies are from the valence-band top, and states are counted down to −12 eV, or −17 for I 5p and Cl 3p. A shell may have gaps between its marks, so its centre is a mean and needn't be a level. Weight in a distant band can pull a mark far out, and the centre too.", "The shares of the highest filled and the lowest empty state are means over any states that are degenerate with them. Those within 0.3 eV can differ, since a flatter band nearby can outweigh that state.", "These states are calculated without spin–orbit coupling, which would split I 5p.", "The remaining notes are on the crystal's structure and ground state.", "r²SCAN binds monovalent Cu in halides too weakly against divalent Cu and the metal, by 0.3 to 0.5 eV for each Cu atom in our tests against measurement. So it makes the real CuCl, CuBr and CuI unstable, and halides with less Cu too stable.", "r²SCAN puts Cu's and Ag's filled d levels too high, so such a compound's gap is typically 1 to 2 eV too narrow, and can close."], "caution": "Some of these results are doubtful; see the notes after them.", "values": {"filled_shells": {"Cu 3d": {"electrons_per_atom": 9.9, "centre_eV": -1.45, "lower_mark_eV": -2.9, "upper_mark_eV": -0.7}, "I 5p": {"electrons_per_atom": 5.4, "centre_eV": -3.91, "lower_mark_eV": -5.5, "upper_mark_eV": -0.7}, "Cl 3p": {"electrons_per_atom": 5.6, "centre_eV": -5.55, "lower_mark_eV": -6.3, "upper_mark_eV": -2.4}}, "shares_within_0.3_eV_of_the_valence_band_top_percent": {"Cu 3d": 66, "I 5p": 21, "Cl 3p": 12, "the rest": 2}, "shares_within_0.3_eV_of_the_conduction_band_bottom_percent": {"I 5p": 3, "Cl 3p": 2, "Cu 3d": 2, "the rest": 94}, "shares_of_the_highest_filled_state_percent": {"Cu 3d": 64, "I 5p": 21, "Cl 3p": 14, "the rest": 1}, "shares_of_the_lowest_empty_state_percent": {"Cu 3d": 1, "the rest": 99}}, "structure": {"cell": {"a": 5.645, "c": 11.58}, "sites": [["Cu", "8d", 0.2868, 0.25, 0.125], ["I", "4a", 0, 0, 0], ["Cl", "4b", 0, 0, 0.5]], "relaxed_in": "r²SCAN", "starting_structure": "a calculated one from the Alexandria database"}, "ground_state": {"method": "r²SCAN", "program": "our DFT code", "energy_above_hull_meV_per_atom": 55, "magnetic_order": "none"}, "notes_on_the_results": {"notes": ["The rest of the states lies in shells that aren't named, such as most elements' outer s, or in no orbital, as between the atoms. At the conduction-band bottom it is so large that the named shells are a poor description. Most metals' empty p shells aren't projected on, so their neighbours' counts and shares take in part of that weight."]}, "run_times": {"this_property": ["Our DFT code, r²SCAN single point with density of states (8 atoms, 5×5×5 k-mesh, 11×11×11 k-mesh for the density of states): 27 s on 16 vCPUs (Intel Xeon)."]}}